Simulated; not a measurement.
{"formula": "Sm2MgIrO6", "space_group": "P2_1/c", "property": "relaxed structure and formation energy", "method": {"name": "r²SCAN", "program": "our DFT code", "known_error": "On compounds of trivalent lanthanides with 4f in the core in our tests, it missed measured volumes by 1.5% and five formation enthalpies by 0.1 eV per atom on average. Its competing phases and elements may have used any of our builds. Put on one zero, their energies agreed within 0.13 meV per atom in nine of ten, but about one magnetic run in fifty ended in another state."}, "notes": ["A learned potential took the relaxation's first steps, and DFT finished it. No distortion of lower symmetry was looked for, except any that an order of spins or orbitals brings, so the crystal may be unstable against one.", "The values with spin–orbit coupling rest on a further run, with no atom moved and the spins started along c. All the others leave it out.", "The hull is built from a list of measured and predicted phases of these elements, in the same method. Most of those were relaxed by a learned potential and then loosely by DFT, which in a few left the potential's cell as it was.", "A label such as O1 counts that element's sites, in the structure's order.", "The formation energy is relative to rhombohedral Sm, hcp Mg, fcc Ir and O₂ molecules.", "Our list of phases has no other structure of this formula, so none was compared.", "Sm is calculated as trivalent, with its 4f electrons held in the core, so their moment and levels are left out. Its PAW file is pslibrary's, regenerated with an added f projector that was set by agreement with VASP.", "Holding 4f in the core leaves false steps in formation energy from one lanthanide to the next. In our tests against measurement, and relative to La₂O₃, the sesquioxides in plain r²SCAN are bound too weakly by 0.4 eV for each Pr, 0.25 for Nd and 0.1 for Sm, and too strongly by up to 0.1 for Tb to Er and 0.2 for Tm. Gd's and Lu's, with 4f in the valence, are 0.15 and 0.2 too weak on that scale. The steps are smaller in alloys. The energy above the hull mostly cancels these steps. A frozen 4f shell overstates the lanthanides' contraction. In our r²SCAN tests against measured cells, insulators' volumes were typically 2% too large with Pr or Nd and 1 to 2% too small with Dy to Tm, against 0.5% too large with Y, La or Lu. Sm's empty 4f level may really lie below the conduction band, and narrow the gap.", "Its gap is called direct or indirect in the zone of the magnetic cell, which is twice as large as the crystal's primitive cell and folds its bands.", "Its values with spin–orbit coupling are our DFT code's without it, plus the changes that VASP finds in r²SCAN, since our DFT code can't add it with our PAW files that hold 4f electrons in the core.", "The magnetic orders were compared without spin–orbit coupling, which is strong on Ir, and can change which is lowest.", "r²SCAN can choose the wrong magnetic order, or give one to a crystal that really has none."], "caution": "Some of these results are doubtful; see the notes after them.", "structure": {"cell": {"a": 5.386, "b": 5.723, "c": 9.399, "beta": 125.06}, "sites": [["Sm", "4e", 0.27, 0.0689, 0.748], ["Mg", "2a", 0, 0, 0], ["Ir", "2d", 0.5, 0, 0.5], ["O", "4e", 0.1487, 0.0311, 0.2528], ["O", "4e", 0.2473, 0.7011, 0.0547], ["O", "4e", 0.3659, 0.2044, 0.053]], "relaxed_in": "r²SCAN", "before_relaxation": {"source": "a calculated one from the Materials Project", "space_group": "P2_1/c", "cell": {"a": 5.428, "b": 5.76, "c": 9.485, "beta": 124.67}, "sites": [["Sm", "4e", 0.2688, 0.0681, 0.7491], ["Mg", "2a", 0, 0, 0], ["Ir", "2d", 0.5, 0, 0.5], ["O", "4e", 0.1463, 0.0341, 0.2522], ["O", "4e", 0.2493, 0.6983, 0.0544], ["O", "4e", 0.3658, 0.2008, 0.0549]]}}, "values": {"formation_energy_eV_per_atom": -2.77, "energy_above_hull_meV_per_atom": 0, "band_gap_eV": 0.29, "gap_is_direct": false, "least_direct_gap_eV": 0.32, "density_g_per_cm3": 8.59, "volume_Å3_per_atom": 11.86, "magnetic_order_without_4f_moments": "antiferromagnetic", "kind_of_order_is_decided_in_this_method": true, "net_moment_without_4f_moments_μB_per_formula_unit": 0.0, "formation_energy_with_spin_orbit_eV_per_atom": -2.779, "band_gap_with_spin_orbit_eV": 0.38, "dimensions_of_bonding": 3, "is_polar": false, "nearest_neighbours_Å": {"Ir–O": 1.99, "Mg–O": 2.03, "Sm–O": 2.32}, "neighbours": {"Sm": "8 O at 2.32 to 2.72 Å [1 more O at 3.19 Å]", "Mg": "6 O (2 at 2.03, 2 at 2.04 and 2 at 2.09 Å) [MgO₆ octahedron]", "Ir": "6 O (2 at 1.99, 2 at 2.01 and 2 at 2.06 Å) [IrO₆ octahedron]", "O1": "1 Ir at 1.99 Å, 1 Mg at 2.03 Å and 2 Sm at 2.32 and 2.39 Å", "O2": "1 Mg at 2.04 Å, 1 Ir at 2.06 Å and 3 Sm (1 at 2.33, 1 at 2.53 and 1 at 2.71 Å)", "O3": "1 Ir at 2.01 Å, 1 Mg at 2.09 Å and 3 Sm (1 at 2.36, 1 at 2.53 and 1 at 2.72 Å)"}, "shortest_distances_of_other_pairs_Å": {"Sm–Mg": 3.12, "Sm–Ir": 3.14, "Sm–Sm": 3.77, "Mg–Ir": 3.85}, "lowest_mixture_of_other_formulas": [{"formula": "Sm5Ir2O12", "space_group": "C2/m", "share_of_atoms": 0.691, "formation_energy_eV_per_atom": -2.821, "structure_is_from": "Alexandria"}, {"formula": "MgO", "space_group": "Fm-3m", "share_of_atoms": 0.2, "formation_energy_eV_per_atom": -2.973, "structure_is_from": "the Materials Project"}, {"formula": "Sm2Ir2O7", "space_group": "Fd-3m", "share_of_atoms": 0.1, "formation_energy_eV_per_atom": -2.249, "structure_is_by_analogy": true}, {"formula": "Ir", "share_of_atoms": 0.009}], "energy_above_that_mixture_meV_per_atom": -1}, "notes_on_the_results": {"notes": ["Through its 8 O, Sm shares faces with 1 Mg and 1 Ir, edges with 4 Sm, 2 Mg and 2 Ir, and corners with 6 Sm, 1 Mg and 1 Ir. Through its 6 O, Mg shares faces with 2 Sm, edges with 4 Sm, and corners with 2 Sm and 6 Ir. Through its 6 O, Ir shares faces with 2 Sm, edges with 4 Sm, and corners with 2 Sm and 6 Mg.", "The relaxed crystal is itself among the listed phases, one from the Materials Project, and the Materials Project or the COD lists a sample in its space group.", "In VASP's r²SCAN, the gap with spin–orbit coupling is 0.38 eV, against 0.30 eV without it. Spin–orbit coupling changes the gap by at most a third, and on average narrows the direct gaps by under a third of the least one, so the bands are taken not to be inverted by it. Its band edges weren't searched for again with spin–orbit coupling, so its gap with that may be too wide.", "Without a U, the gap in r²SCAN of a compound with moments on an open d shell can be several times too narrow.", "Spin–orbit coupling takes its largest spin moment from 0.45 to 0.28 μB, as VASP has it in r²SCAN."]}, "run_times": {"relaxation_and_ground_state": ["The learned potential PET-OMat, first guess at the structure, which DFT may not use (20 atoms): 11 s on 4 vCPUs (AMD EPYC).", "Our DFT code, r²SCAN single point, 2 runs (20 atoms): 15 s (72 k-points, light settings) and 20 s (36 k-points, spin-polarised) on 4 vCPUs (AMD EPYC).", "Our DFT code, r²SCAN single point, 14 runs (spin-polarised): from 11 s (20 atoms, 72 k-points, light settings) to 37 s (40 atoms, 96 k-points) on 16 vCPUs (AMD EPYC), summing to 4.9 min.", "Our DFT code, r²SCAN relaxation (20 atoms, 72 k-points, spin-polarised, 7 steps): 17 s on 16 vCPUs (AMD EPYC).", "Our DFT code, r²SCAN single point with band energies, 3 runs (40 atoms, 96 k-points, spin-polarised): from 36 s (bands at 32 k-points) to 78 s (bands at 114 k-points) on 16 vCPUs (AMD EPYC), summing to 2.5 min."]}}